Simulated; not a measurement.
{"formula": "Hf6Co16Si7", "space_group": "Fm-3m", "property": "magnetic moments under pressure", "method": {"name": "r²SCAN, from cells of slightly less and more volume with the shape and atoms relaxed, at 0 K", "program": "dft", "known_error": "In our tests of r²SCAN on three strongly magnetic metals, the net moment's fall with pressure was within 12% of the measured one in two of them, but three times too small in YFe₂, and in 29 crystals whose d ln m/d ln V was 1 or more, another meta-GGA found no magnetic order in half, and typically differed by a factor of two in the rest."}, "notes": ["The values leave out spin–orbit coupling.", "The remaining notes are on the crystal's structure and ground state.", "r²SCAN can give a metal moments that are too large, or that the real one lacks, and can choose the wrong order."], "structure": {"cell": {"a": 11.3}, "sites": [["Hf", "24e", 0.293, 0, 0], ["Co", "32f", 0.1197, 0.1197, 0.1197], ["Co", "32f", 0.3272, 0.3272, 0.3272], ["Si", "4a", 0, 0, 0], ["Si", "24d", 0, 0.25, 0.25]], "relaxed_in": "r²SCAN", "starting_structure": "a calculated one from the Materials Project"}, "values": {"log_moment_slope_with_log_volume": 2.72, "hydrostatic_bulk_modulus_GPa": 206}, "ground_state": {"method": "r²SCAN", "program": "dft", "energy_above_hull_meV_per_atom": 0, "magnetic_order": "antiferromagnetic"}, "notes_on_the_results": {"notes": ["With 2% less and more volume (steps of 0.02 in ln V), and the shape and atoms relaxed, in the same magnetic order, the pressure changes by +4.31 and −3.93 GPa, which is a bulk modulus of 206 GPa.", "The integral of the spin density's size, which is 0.61 μB per atom, changes by −5.44% when squeezed and by +5.44% when stretched, so d ln m/d ln V is 2.72."]}, "run_times": {"this_property": ["r²SCAN relaxation in a fixed cell, 3 runs (29 atoms, 7×7×7 k-mesh, spin-polarised): from 71 s (1 step) to 2.7 min (4 steps) on 16 vCPUs (AMD EPYC), summing to 6.2 min."]}}